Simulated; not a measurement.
{"material": "amorphous SiO₂/largely crystalline HfO₂ with an oxide layer of 75% Mg and 25% Sc", "family": "dipole layers between amorphous silica and largely crystalline hafnia", "design": {"dopant": "Mg", "codopant": "Sc", "share": 25}, "added_cations_1e14_per_cm2": {"Mg": 5.44, "Sc": 1.81}, "method": "Learned potentials made this structure. NEP89 quenched the two films, and PET-MAD relaxed them, and then, with every mass set to 25 u, melted the middle of the stack at 5000 K, held it at 3200 K for 4.5 ps, cooled it to 1400 K in 9 ps and then to 100 K, and relaxed it. r²SCAN at 500 eV (PAW, Γ point, dipole correction) then relaxed it for up to 12 steps, towards 0.12 eV/Å. Atoms tagged 0 stayed where the potentials put them, and those tagged 2 moved as one body. The undoped stacks' and crystalline oxides' values were calculated beforehand in the DFT code, with the same PAW files. A threshold shift is the vacuum step of a blank, which is the same stack with a layer of HfO₂, less this stack's.", "check_against_measurements": "This method missed its check: for six elements, differences between mean shifts were 0.32 V off, where 0.25 was allowed and predicting no change gives 0.44. That supports a large change's direction, and not its size. The other quantities are unchecked. Measured with Sc alone, in other stacks: −0.05 V for a whole film of its oxide, with fixed charge taken out (Adachi et al., ECS Transactions 11(4), 157, 2007).", "limits": "There is no silicon channel, gate metal or fixed charge, and the layer was put at the interface by hand. The potentials have no explicit long-range electrostatics. PET-MAD's energies favour large dipoles more than r²SCAN's do, so it probably exaggerates differences between layers. The slab's free faces can set its gap. The melt's height is fixed by an assumed volume for each oxide, which the added thickness mostly repeats.", "note": "This is one small glass. Its step scatters from glass to glass by 0.6 to 1.2 V, depending on the layer, so only the mean of many is a prediction. A state's shares are as the DFT code divides it among the atoms, and another division would give other shares.", "zero_of_the_shifts": "The blank only adds HfO₂ to HfO₂, which should shift nothing, yet its vacuum step lies 0.26 ± 0.05 V from that of the stack with no layer, for an unknown cause. So the zero of these shifts is unsure by about that much, and those from the blank were mostly more negative than the measured ones.", "threshold_shift_of_all_cells_V": {"mean": -0.385, "standard_error": 0.079, "cells": 128, "mean_from_the_stack_with_no_layer": -0.121}, "r2SCAN": {"vacuum_step_hafnia_less_silica_eV": -2.332, "slab_gap_eV": 3.543, "highest_filled_state_shares": {"O": 0.95, "Si": 0.04, "Hf": 0.0, "Mg": 0.01, "Sc": 0.0}, "lowest_empty_state_shares": {"O": 0.39, "Si": 0.0, "Hf": 0.6, "Mg": 0.0, "Sc": 0.0}, "threshold_shift_V": 0.762, "largest_force_left_eV_per_angstrom": 0.077, "dopants": {"Mg": {"effective_coordination_number": 3.78, "oxygen_bond_angstrom": 2.013, "share_of_its_oxygens_on_Si": 0.8, "share_of_its_oxygens_on_Hf": 0.25}, "Sc": {"effective_coordination_number": 5.68, "oxygen_bond_angstrom": 2.115, "share_of_its_oxygens_on_Si": 0.18, "share_of_its_oxygens_on_Hf": 0.82}}, "Si_O_Si_bridges": 40, "oxygens_on_one_Si": 16, "O_O_bonds": 0}, "structure_from_the_learned_potentials": {"cell_angstrom": [10.5, 10.5, 28.0], "elements": "O Si Si O O Si Si O O Si O O O O O O Si Si O O O O O Si O O O O O Si O O Si Si Si O O O O O Si O Si O O Si O Si O O O O O O Si Si Si O Si O Si O O O O O Si Si Si O O O O O O O Hf O O Hf Hf O Hf O Hf O O Hf O O O Hf O O Hf O Hf O O Hf O O O O Hf O O O Hf Hf O O O Hf O Hf O Hf O O O Hf O Hf O Hf O O O Hf O O Hf O O Hf O Hf O O O Hf O O O O O Mg Mg O Mg O Mg O O O O Mg Mg Sc Sc", "tags": "01110110100100100000110011110000010110001101001101000110001101001101100012212112121121211212222111121122221221122221211121122112121112212211212211111111111111111", "positions_angstrom": [[3.617, 1.126, 7.398], [0.144, 0.592, 11.625], [5.583, 2.624, 11.88], [7.676, 0.738, 9.96], [2.63, 7.328, 5.572], [7.063, 7.165, 11.623], [2.568, 2.04, 11.385], [6.095, 4.151, 5.809], [7.224, 10.37, 14.466], [1.507, 3.139, 6.194], [9.418, 0.23, 6.026], [1.91, 8.339, 9.977], [2.141, 4.634, 5.955], [0.182, 6.115, 6.018], [5.892, 3.019, 10.307], [10.441, 2.784, 5.862], [6.279, 2.517, 5.999], [1.749, 6.162, 6.348], [7.219, 9.412, 6.877], [8.988, 1.961, 7.948], [10.417, 9.473, 11.513], [5.804, 3.757, 13.031], [2.459, 2.173, 5.298], [8.832, 9.543, 6.978], [4.521, 5.524, 15.654], [4.513, 9.125, 10.8], [8.163, 7.142, 10.502], [1.852, 8.077, 12.615], [9.32, 8.074, 6.582], [2.61, 7.685, 8.667], [4.846, 8.746, 6.338], [6.202, 2.205, 7.598], [6.778, 5.261, 6.799], [6.402, 9.245, 13.678], [9.443, 6.507, 6.954], [10.323, 1.204, 10.152], [2.004, 2.897, 15.01], [1.699, 2.822, 7.789], [9.465, 6.393, 8.585], [7.808, 2.2, 5.547], [7.974, 6.736, 14.253], [5.614, 6.77, 11.038], [3.26, 8.761, 6.115], [0.127, 6.826, 11.109], [5.09, 1.649, 5.282], [9.194, 1.832, 6.324], [2.871, 1.586, 9.849], [0.932, 8.212, 11.275], [9.324, 9.931, 8.477], [9.341, 4.653, 10.792], [3.969, 6.852, 8.981], [2.619, 8.9, 7.593], [6.53, 4.688, 8.299], [9.782, 1.497, 12.669], [1.271, 4.328, 15.07], [3.077, 2.262, 8.425], [6.088, 8.315, 7.245], [6.265, 6.781, 6.754], [9.413, 6.109, 10.2], [1.644, 3.273, 11.605], [3.602, 1.123, 5.768], [1.819, 0.633, 11.972], [8.343, 5.433, 6.454], [1.749, 6.509, 7.955], [6.448, 1.307, 12.317], [4.823, 9.612, 13.846], [5.746, 3.326, 8.676], [9.028, 0.877, 9.181], [4.934, 7.778, 9.971], [5.972, 8.356, 8.877], [3.092, 10.142, 5.265], [4.138, 3.494, 8.526], [6.618, 5.986, 19.078], [0.25, 7.757, 20.712], [0.299, 9.508, 22.666], [9.003, 0.701, 17.066], [1.665, 9.506, 21.192], [4.088, 5.878, 18.47], [3.828, 7.902, 16.899], [6.914, 2.499, 21.21], [10.489, 7.73, 18.601], [5.502, 0.754, 20.722], [5.811, 4.126, 15.018], [1.406, 2.518, 18.923], [9.505, 4.25, 22.302], [1.307, 7.834, 17.056], [8.358, 9.504, 22.732], [0.054, 4.193, 18.564], [9.049, 4.203, 17.092], [8.025, 4.249, 20.923], [4.043, 2.06, 12.067], [6.914, 6.0, 21.21], [3.1, 9.504, 22.726], [8.359, 6.004, 22.732], [1.664, 2.505, 21.189], [1.371, 0.695, 17.013], [5.138, 7.756, 18.645], [1.346, 4.307, 16.857], [6.489, 4.192, 17.15], [6.917, 9.501, 21.206], [1.353, 9.515, 19.078], [4.086, 9.514, 18.894], [5.544, 2.5, 22.682], [5.498, 4.249, 20.724], [1.664, 6.006, 21.192], [2.78, 7.756, 20.908], [9.371, 2.479, 18.827], [8.028, 7.751, 20.918], [9.504, 7.752, 22.302], [5.244, 4.231, 18.691], [6.623, 9.503, 19.077], [5.499, 7.745, 20.723], [8.358, 2.499, 22.735], [9.506, 0.753, 22.301], [5.544, 5.998, 22.682], [0.027, 0.779, 18.572], [0.248, 4.255, 20.71], [5.145, 0.741, 18.613], [6.472, 0.621, 17.095], [8.963, 7.73, 17.13], [0.301, 2.505, 22.667], [2.676, 2.228, 16.798], [4.074, 2.604, 18.373], [4.247, 4.253, 22.304], [5.543, 9.502, 22.673], [2.557, 6.242, 17.03], [1.435, 6.003, 18.916], [2.782, 0.754, 20.906], [6.613, 2.434, 19.035], [4.247, 7.752, 22.304], [9.404, 5.954, 18.862], [6.466, 7.761, 17.153], [7.901, 2.473, 17.321], [2.778, 4.258, 20.908], [0.3, 6.004, 22.668], [7.927, 9.473, 17.503], [0.253, 0.759, 20.71], [4.248, 0.752, 22.302], [7.214, 2.446, 15.241], [9.357, 9.5, 18.896], [8.031, 0.752, 20.915], [7.918, 5.946, 17.447], [3.101, 2.505, 22.718], [3.101, 6.007, 22.723], [7.444, 6.178, 12.821], [6.912, 8.794, 12.157], [9.423, 7.31, 14.223], [3.312, 9.472, 12.37], [10.346, 3.623, 12.112], [6.704, 7.862, 14.507], [0.655, 6.655, 13.694], [7.482, 5.648, 15.354], [8.026, 1.45, 13.567], [0.147, 4.544, 13.935], [4.54, 2.678, 15.606], [3.911, 0.513, 16.771], [1.918, 5.86, 15.074], [6.333, 10.344, 10.85], [5.219, 7.307, 15.647], [5.518, 0.963, 15.329], [2.572, 9.501, 17.464]]}, "structure_after_r2SCAN": {"cell_angstrom": [10.5, 10.5, 28.0], "elements": "O Si Si O O Si Si O O Si O O O O O O Si Si O O O O O Si O O O O O Si O O Si Si Si O O O O O Si O Si O O Si O Si O O O O O O Si Si Si O Si O Si O O O O O Si Si Si O O O O O O O Hf O O Hf Hf O Hf O Hf O O Hf O O O Hf O O Hf O Hf O O Hf O O O O Hf O O O Hf Hf O O O Hf O Hf O Hf O O O Hf O Hf O Hf O O O Hf O O Hf O O Hf O Hf O O O Hf O O O O O Mg Mg O Mg O Mg O O O O Mg Mg Sc Sc", "tags": "01110110100100100000110011110000010110001101001101000110001101001101100012212112121121211212222111121122221221122221211121122112121112212211212211111111111111111", "positions_angstrom": [[3.617, 1.126, 7.398], [0.159, 0.474, 11.571], [5.574, 2.463, 11.809], [7.728, 0.738, 10.007], [2.63, 7.328, 5.572], [7.07, 7.008, 11.508], [2.567, 1.942, 11.365], [6.095, 4.151, 5.809], [7.309, 10.099, 14.342], [1.507, 3.139, 6.194], [9.418, 0.23, 6.026], [1.887, 8.303, 9.975], [2.141, 4.634, 5.955], [0.182, 6.115, 6.018], [5.896, 2.901, 10.266], [10.441, 2.784, 5.862], [6.279, 2.517, 5.999], [1.749, 6.162, 6.348], [7.219, 9.412, 6.877], [8.988, 1.961, 7.948], [10.387, 9.368, 11.473], [5.822, 3.635, 12.892], [2.459, 2.173, 5.298], [8.832, 9.543, 6.978], [4.495, 5.221, 15.53], [4.513, 9.059, 10.796], [8.198, 7.053, 10.435], [1.846, 7.981, 12.592], [9.32, 8.074, 6.582], [2.61, 7.685, 8.667], [4.846, 8.746, 6.338], [6.202, 2.205, 7.598], [6.778, 5.261, 6.799], [6.451, 9.014, 13.55], [9.443, 6.507, 6.954], [10.37, 1.16, 10.124], [1.958, 2.561, 14.749], [1.699, 2.822, 7.789], [9.465, 6.393, 8.585], [7.808, 2.2, 5.547], [7.986, 6.465, 14.066], [5.605, 6.661, 10.954], [3.26, 8.761, 6.115], [0.144, 6.705, 11.124], [5.09, 1.649, 5.282], [9.194, 1.832, 6.324], [2.875, 1.541, 9.824], [0.918, 8.121, 11.264], [9.324, 9.931, 8.477], [9.364, 4.536, 10.68], [3.969, 6.852, 8.981], [2.619, 8.9, 7.593], [6.53, 4.688, 8.299], [9.795, 1.36, 12.614], [1.257, 4.012, 14.806], [3.077, 2.262, 8.425], [6.088, 8.315, 7.245], [6.265, 6.781, 6.754], [9.441, 6.014, 10.159], [1.66, 3.182, 11.611], [3.602, 1.123, 5.768], [1.824, 0.516, 11.917], [8.343, 5.433, 6.454], [1.749, 6.509, 7.955], [6.401, 1.129, 12.283], [4.879, 9.421, 13.752], [5.746, 3.326, 8.676], [9.048, 0.875, 9.172], [4.937, 7.737, 9.953], [5.972, 8.356, 8.877], [3.092, 10.142, 5.265], [4.138, 3.494, 8.526], [6.614, 5.65, 18.816], [0.253, 7.409, 20.42], [0.302, 9.16, 22.374], [9.0, 0.387, 16.789], [1.668, 9.158, 20.9], [4.077, 5.57, 18.236], [3.83, 7.592, 16.628], [6.917, 2.151, 20.918], [10.499, 7.398, 18.302], [5.505, 0.406, 20.43], [5.805, 3.849, 14.862], [1.419, 2.181, 18.61], [9.508, 3.902, 22.01], [1.312, 7.483, 16.758], [8.36, 9.156, 22.44], [0.061, 3.872, 18.279], [9.057, 3.875, 16.834], [8.028, 3.901, 20.631], [4.04, 1.917, 12.043], [6.917, 5.652, 20.918], [3.103, 9.156, 22.434], [8.362, 5.656, 22.44], [1.668, 2.157, 20.897], [1.359, 0.353, 16.724], [5.13, 7.443, 18.374], [1.352, 4.005, 16.579], [6.507, 3.876, 16.93], [6.92, 9.153, 20.914], [1.349, 9.166, 18.785], [4.075, 9.194, 18.618], [5.547, 2.152, 22.39], [5.501, 3.901, 20.432], [1.666, 5.658, 20.9], [2.783, 7.408, 20.616], [9.383, 2.146, 18.567], [8.031, 7.403, 20.626], [9.507, 7.404, 22.01], [5.216, 3.918, 18.425], [6.625, 9.168, 18.788], [5.502, 7.397, 20.431], [8.361, 2.151, 22.443], [9.509, 0.405, 22.009], [5.547, 5.65, 22.39], [0.019, 0.438, 18.272], [0.251, 3.907, 20.418], [5.131, 0.42, 18.332], [6.464, 0.314, 16.836], [8.962, 7.395, 16.865], [0.304, 2.157, 22.375], [2.649, 1.903, 16.538], [4.072, 2.285, 18.1], [4.25, 3.905, 22.012], [5.546, 9.154, 22.381], [2.585, 5.905, 16.739], [1.438, 5.659, 18.639], [2.785, 0.406, 20.614], [6.604, 2.1, 18.773], [4.25, 7.404, 22.012], [9.411, 5.624, 18.606], [6.467, 7.422, 16.903], [7.902, 2.149, 17.086], [2.781, 3.91, 20.616], [0.303, 5.656, 22.376], [7.925, 9.151, 17.205], [0.256, 0.411, 20.418], [4.251, 0.404, 22.01], [7.195, 2.183, 15.039], [9.354, 9.171, 18.594], [8.034, 0.404, 20.623], [7.925, 5.617, 17.212], [3.104, 2.157, 22.426], [3.104, 5.659, 22.431], [7.448, 5.944, 12.634], [6.94, 8.632, 12.029], [9.428, 7.053, 14.052], [3.292, 9.38, 12.325], [10.302, 3.416, 11.954], [6.718, 7.6, 14.322], [0.643, 6.382, 13.473], [7.469, 5.363, 15.135], [8.046, 1.224, 13.451], [0.048, 4.277, 13.786], [4.518, 2.393, 15.371], [3.902, 0.202, 16.496], [1.965, 5.516, 14.768], [6.355, 10.228, 10.732], [5.22, 6.996, 15.409], [5.499, 0.687, 15.074], [2.57, 9.171, 17.162]]}, "run_times": ["melt and quench of 2 cells with the learned potential PET-MAD, 64 runs (161 atoms): 1,972 to 5,791 s each on 4 vCPUs (AMD EPYC, Intel Xeon).", "r²SCAN relaxation, 128 runs (161 atoms): 85 to 767 s each on 16 vCPUs (AMD EPYC, Intel Xeon).", "HSE06 single point, 4 runs (161 atoms): 411 to 1,130 s each on 16 vCPUs (AMD EPYC, Intel Xeon)."]}